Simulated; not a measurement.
{"formula": "C12H10MnN2O6", "space_group": "C2/c", "property": "refractive index and optical absorption", "method": {"name": "r²SCAN+rVV10 by independent particles, moved to HSE06's gap, without excitons, local fields, phonons or spin–orbit coupling", "program": "dft", "known_error": "We have no test on magnets, and in our tests on 54 other crystals with direct gaps over 1.2 eV, it missed the refractive index measured below the gap by 3% on average."}, "notes": ["In a magnet one shift for all transitions is crude, and those within an ion's own shell, which colour many such crystals, are missing. Local fields would lower the index and the absorption most for light polarised perpendicular to its chains.", "The onsets share the error of HSE06's gap. In our tests on eight chalcogenides of divalent manganese, HSE06 missed the measured gap by 0.3 eV on average, and was about 1 eV too narrow in the one oxide.", "The remaining notes are on the crystal's structure and ground state.", "Without a U, the gap in r²SCAN+rVV10 of a compound with moments on an open d shell can be several times too narrow.", "r²SCAN+rVV10 can choose the wrong magnetic order, or give one to a crystal that really has none."], "caution": "Some of these results are doubtful; see the notes after them.", "structure": {"cell": {"a": 11.337, "b": 7.966, "c": 12.618, "beta": 98.48}, "sites": [["N", "8f", 0.0718, 0.0755, 0.3421], ["H", "8f", 0.1211, 0.3045, 0.0292], ["H", "8f", 0.1601, 0.2188, 0.4637], ["H", "8f", 0.1933, 0.4396, 0.2033], ["H", "8f", 0.2127, 0.028, 0.0865], ["H", "8f", 0.2553, 0.2737, 0.2619], ["Mn", "4e", 0, 0.2964, 0.25], ["C", "8f", 0.0282, 0.3751, 0.6451], ["C", "8f", 0.0292, 0.0756, 0.8066], ["C", "8f", 0.0406, 0.2146, 0.8757], ["C", "8f", 0.1098, 0.1975, 0.9759], ["C", "8f", 0.1327, 0.0919, 0.4403], ["C", "8f", 0.1585, 0.0433, 0.0088], ["O", "8f", 0.0293, 0.4887, 0.3686], ["O", "8f", 0.1392, 0.3621, 0.6712], ["O", "8f", 0.1843, 0.319, 0.2174]], "relaxed_in": "r²SCAN+rVV10", "starting_structure": "a measured one from the Crystallography Open Database"}, "values": {"refractive_index_at_long_wavelengths": 1.82, "electronic_permittivity": 3.32, "refractive_index_at_589_nm": 1.89, "refractive_index_at_589_nm_by_polarisation": {"at 29° from a": 1.61, "at 37° from c": 2.0, "along b": 2.02}, "birefringence_at_long_wavelengths": 0.35, "birefringence_at_589_nm": 0.411, "abbe_number": 13, "onset_of_direct_absorption_at_1_per_μm_eV": 2.88, "onset_above_band_gap_eV": 0.0, "onset_of_direct_absorption_at_10_per_μm_eV": 3.03, "direct_absorption_at_589_nm_per_μm": 0, "efficiency_of_an_ideal_solar_cell_0.5_μm_thick_by_direct_absorption_percent": 4.4}, "ground_state": {"method": "r²SCAN+rVV10", "program": "dft", "energy_above_hull_meV_per_atom": 186, "magnetic_order": "antiferromagnetic"}, "notes_on_the_results": {"notes": ["Every transition is moved up by 1.43 eV, which makes the least direct gap 2.88 eV, as in HSE06. That is also its band gap.", "The transition across r²SCAN+rVV10's least direct gap is forbidden or nearly so: its Kane energy 2|p|²/m is under 0.01 eV. The first transition at that point whose mean Kane energy is 1 eV or more lies 1.90 eV higher.", "Some polarisation reaches 1 per μm at 2.88 eV, but from 3.23 to 3.57 eV none does, and only at 3.94 eV do they all. The first polarisation lies at 10° from b and the last at 49° from a, 55° apart. In between, the strongest absorption falls back to 0.00 per μm, at 3.45 eV.", "Up to 10 eV, the mean ε₂, smoothed, has 5 peaks, of which the lowest in energy and the most prominent are 0.92 at 3.1 eV, 3.9 at 4.9 eV, 2.7 at 5.6 eV and 2.8 at 6.5 eV.", "Sunlight (AM1.5G) offers 2.6 mA/cm² above the band gap of 2.87 eV, of which a film 500 nm thick on a mirror, with no reflection at its front, absorbs 1.9. With only the radiative loss of a perfect absorber with that gap, a film's efficiency would be 4.4%.", "A weaker band lies below the main absorption, and the onset at 1 per μm may be either's.", "The remaining notes are on the crystal's structure and ground state.", "Its volume ends 5% smaller than in the measured structure from which it began. The calculation leaves out thermal and zero-point expansion."]}, "run_times": {"this_property": ["HSE06 single point with band energies (124 atoms, 4 k-points, bands at 7 k-points, spin-polarised): 4.2 min on 32 vCPUs (AMD EPYC).", "r²SCAN+rVV10 single point with independent-particle optics (124 atoms, 50 k-points, 303 empty bands, spin-polarised): 2.9 h on 32 vCPUs (AMD EPYC).", "r²SCAN+rVV10 single point with independent-particle optics (124 atoms, 50 k-points, 1 k-point for the optics, 165 empty bands, spin-polarised): 12 min on 16 vCPUs (AMD EPYC).", "Together these used 97 vCPU-hours."]}}